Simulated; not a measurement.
{"formula": "CsMgInAs2", "space_group": "C2/m", "property": "refractive index and optical absorption", "method": {"name": "r²SCAN+rVV10 by independent particles, moved to HSE06's gap, without excitons, local fields, phonons or spin–orbit coupling", "program": "dft", "known_error": "In our tests on 54 crystals with direct gaps over 1.2 eV, it missed the refractive index measured below the gap by 3% on average, while Abbe numbers were about a quarter too high, and absorption near the edge was often only half the measured."}, "notes": ["The onsets share the error of HSE06's gap. In our tests on 150 semiconductors to which it gave 1 to 4 eV, HSE06 missed the measured gap by 0.3 eV on average, and was up to about 1 eV too narrow in ionic ones."], "caution": "Some of these results are doubtful; see the notes after them.", "values": {"refractive_index_at_long_wavelengths": 2.75, "electronic_permittivity": 7.55, "refractive_index_at_589_nm": 3.05, "refractive_index_at_589_nm_by_polarisation": {"at 24° from c": 2.9, "along b": 3.09, "at 33° from a": 3.17}, "birefringence_at_long_wavelengths": 0.238, "birefringence_at_589_nm": 0.279, "abbe_number": null, "onset_of_direct_absorption_at_1_per_μm_eV": 1.45, "onset_above_band_gap_eV": 0.07, "onset_of_direct_absorption_at_10_per_μm_eV": 2.65, "direct_absorption_at_589_nm_per_μm": 6.2, "efficiency_of_an_ideal_solar_cell_0.5_μm_thick_by_direct_absorption_percent": 30.4}, "structure": {"cell": {"a": 14.066, "b": 4.417, "c": 10.387, "beta": 98.34}, "sites": [["Cs", "4i", 0.1503, 0, 0.1548], ["Mg", "4i", 0.1816, 0, 0.5661], ["In", "4i", 0.4484, 0, 0.3238], ["As", "4i", 0.1232, 0, 0.7991], ["As", "4i", 0.3707, 0, 0.5612]], "relaxed_in": "r²SCAN+rVV10", "starting_structure": "a calculated one from the Alexandria database"}, "ground_state": {"method": "r²SCAN+rVV10", "program": "dft", "energy_above_hull_meV_per_atom": 0, "magnetic_order": "none"}, "notes_on_the_results": {"notes": ["Every transition is moved up by 0.32 eV, which makes the least direct gap 1.40 eV, as in HSE06. That is also its band gap, to within 0.02 eV.", "The transition across r²SCAN+rVV10's least direct gap, at Γ, is allowed: its Kane energy 2|p|²/m is 3.32 eV, as a mean over polarisations. That is summed over the 2 transitions within about 0.03 eV of the lowest.", "Some polarisation reaches 1 per μm at 1.43 eV, and at 1.76 eV all of them do, a spread of 0.33 eV. The first polarisation lies at 10° from a and the last perpendicular to the ab plane, 82° apart.", "Up to 8 eV, the mean ε₂, smoothed by 0.1 eV, has a peak of 11 at 4.8 eV.", "Light of 589 nm lies above the direct gap, so the index there is the real part of a complex one, which we haven't tested and which can change fast with the wavelength. The mean index rises by 0.1613 from 656 to 486 nm, for an Abbe number of 12.8, which doesn't count, since the crystal absorbs at or near those wavelengths.", "Sunlight (AM1.5G) offers 33.5 mA/cm² above the band gap of 1.38 eV, of which a film 500 nm thick on a mirror, with no reflection at its front, absorbs 30.4. With only the radiative loss of a perfect absorber with that gap, a film's efficiency would be 30.4%.", "Spin–orbit coupling, which is left out, narrows the band gap by 0.07 eV, and may move the onsets by as much.", "The remaining notes are on the crystal's structure and ground state.", "At its size, the gap in r²SCAN+rVV10 is typically 20 to 40% too narrow, by our tests, and can be under half the real one."]}, "run_times": {"this_property": ["HSE06 single point with band energies (10 atoms, 48 k-points, bands at 1 k-point): 12 s on 16 vCPUs (AMD EPYC).", "r²SCAN+rVV10 single point with independent-particle optics (10 atoms, 60 k-points, 118 bands, k·p interpolation between the k-points): 78 s on 4 vCPUs (Intel Xeon).", "r²SCAN+rVV10 single point with independent-particle optics (10 atoms, 60 k-points, 1 k-point for the optics, 17 empty bands): 50 s on 4 vCPUs (Intel Xeon).", "Together these used 12 vCPU-minutes."]}}